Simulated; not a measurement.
{"formula": "Cs2Pu3Se6", "space_group": "C2/m", "property": "altermagnetism and spin splitting", "method": {"name": "r²SCAN+rVV10", "program": "dft", "known_error": "Its classing of a given order agreed with a second analysis for all 137 antiferromagnets in our tests, so it is as sure as the calculated order and structure."}, "notes": ["The values leave out spin–orbit coupling.", "The remaining notes are on the crystal's structure and ground state.", "A partly filled 5f shell has several states in r²SCAN, and a calculation can end in one that is up to 0.1 eV per atom above the lowest, with another gap and another ranking of the magnetic orders.", "The moments on plutonium are the spins alone, without the orbital moment, which opposes the spin and is usually as large or larger. The real moments on plutonium, and their order, may be quite different, or they may vanish. With five 5f electrons plutonium's real moment is about 1 μB at most, and with six it is zero, so a larger spin here doesn't mean a larger real moment.", "r²SCAN puts the filled 5f levels of plutonium too high and the empty ones too low, which can close a gap.", "r²SCAN+rVV10 can give a metal moments that are too large, or that the real one lacks, and can choose the wrong order."], "caution": "The crystal's structure or ground state is in some doubt; see the notes after the results.", "structure": {"cell": {"a": 7.396, "b": 12.619, "c": 8.757, "beta": 105.75}, "sites": [["Cs", "4g", 0, 0.1684, 0], ["Pu", "2c", 0, 0, 0.5], ["Pu", "4h", 0, 0.3343, 0.5], ["Se", "4i", 0.2683, 0, 0.3146], ["Se", "8j", 0.2266, 0.1675, 0.682]], "relaxed_in": "r²SCAN+rVV10", "starting_structure": "a calculated one from the Alexandria database"}, "values": {"is_altermagnet": false, "largest_spin_moment_within_a_sphere_μB": 4.62}, "ground_state": {"method": "r²SCAN+rVV10", "program": "dft", "energy_above_hull_meV_per_atom": 14, "magnetic_order": "antiferromagnetic"}, "notes_on_the_results": {"notes": ["In the calculated order, spins are opposed in all of the Pu2–Pu2 pairs at 4.18 Å and in none of the Pu1–Pu2 pairs at 4.22 Å. An element's sites are numbered as they come in the structure. The real crystal's pattern can be another.", "It isn't an altermagnet, since a translation takes one spin's atoms to the other's, which makes the two spins' bands the same at every k-point. None of the orders that were searched is one.", "The remaining notes are on the crystal's structure and ground state.", "In its magnetic order, a distortion strains the crystal by up to 0.6%, which is averaged out in the structure that is given.", "Spin–orbit coupling takes the ground state's density of states at the Fermi level from 0.69 to 0.96 per eV per atom. So large a change may come from a sharp peak, and is then unreliable."]}}